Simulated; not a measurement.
{"step": "Hf(HN(CH3)2)(N(CH3)2)3(NH)* → Hf(N(CH3)2)3(NH)* + HN(CH3)2*", "face": "HfN(100)", "about": "Part of a network of reactions for the thermal atomic layer deposition of HfN on itself. The slab was cut from the crystal at rev-vdW-DF2's lattice (a = 4.529 Å), and is 6.9 Å thick, with its lowest 50% of atoms held and Hf and N outermost. In rev-vdW-DF2 it had the lowest surface energy of 6 endings with the film's own formula, of 6 low-index faces that aren't polar, each in its smallest cell. In rev-vdW-DF2's tests of this slab with Cl, CO and an adatom, a finer k-mesh than the energies' moved an energy of adsorption by up to 0.02 eV (1.1%), a wider cell (where the site was the same) by 0.01 eV (0.6%), and more held layers by 0.07 eV (3.0%), where the percentages are of those energies' mean size. Its low work function can bring the program's warning of density in the vacuum, but 7.5 Å more vacuum moved the energies of NH₃, NH₂ and Br by at most 0.001 eV (0.1% of their binding). Vibrations are taken on a rigid slab, so by the reduced mass the stretch of a bond to one of its N, other than H's, can be a quarter or more too low.", "method": "Plane-wave PAW DFT in our DFT code. rev-vdW-DF2 made the structures and vibrations, from starts that learned potentials proposed, and r²SCAN+rVV10, optB88-vdW and RPBE are single points on those structures. optB88-vdW is close kin to rev-vdW-DF2, so their agreement shows little, and RPBE has no dispersion, so it binds large fragments too weakly. A star marks what is adsorbed. Each fragment is alone in its cell on a clean face, where a film that grows is crowded and rough. Energies are electronic, with no zero-point energy unless they say so. The slab is Hf60N60, with its lowest 60 atoms held, in a cell of 1.54 nm² by 27.5 Å, with a dipole correction. Its k-mesh is 2×2 shifted for structures and 3×3 shifted for energies, which are extrapolated from a Gaussian smearing of 0.2 eV. Each energy had a search for lower electronic states. rev-vdW-DF2's also tested for a magnet, and the other methods have spin only where it found one. Wavenumbers are with the slab held still, so by the reduced mass the stretch of a bond to one of its atoms is too low, by up to about half where that atom is much the lighter. Reactants and products are each at their lowest found, and apart, from runs that aren't among those timed here. Atoms count as bonded within 1.22 times the sum of their covalent radii plus 0.1 Å, and hollows of different stacking aren't told apart.", "search": "The learned potential PET-MAD began 18 scans and 40 guesses with the bonds half made, and refined the lowest, which it also tried at 24 other places. Another learned potential climbed from 32 copies of the lowest tops. DFT tried 2 of the lowest paths, and a lower one may exist. Moves between sites and conformers are taken to be faster than the step. One calculator jumped between all these structures, which is the likely cause of any warning on its trajectory's energy.", "known_errors": ["Against 15 barriers of small molecules on Ru, Rh, Ir and NiAl, derived from measurements (three are those of functionals that match molecular beams, one of them RPBE), the mean absolute error was 0.41 eV (46% of the mean size) in rev-vdW-DF2, 0.50 (55%) in r²SCAN+rVV10, 0.35 (39%) in optB88-vdW and 0.16 (18%) in RPBE. On average rev-vdW-DF2 put the 7 from the gas 0.56 eV (77%) too low, the 5 splittings on the surface 0.29 eV (31%) too low and the 3 recombinations 0.28 eV (22%) too high. In rev-vdW-DF2, 29 differences between them of over 0.2 eV (0.87 on average) were 58% off, and 86% had the right sign. So rev-vdW-DF2 missed our pass mark (0.2 eV and 25%, with differences under 50% off and 85% right in sign). RPBE met it. Trends between faces are barely tested. No measured case had a halogen, a precursor or a large ligand, or was on Mo or a silicide.", "In all 26 whole reactions that were checked against tabulated enthalpies (of metal halides, carbonyls and RuO₄), all four methods put the way from the gaseous precursor to the film too far uphill, by a mean 1.6 to 1.9 eV a molecule (47% to 57% of the mean size). Their spread doesn't show this error, and how it's shared among the steps is unknown.", "A random 162 steps were searched again on PET-MAD alone, about three times as hard and from another seed. In rev-vdW-DF2 its top was over 0.1 eV lower (about 14% of a typical barrier) in 24, and that much higher in 11. Only 10 of the lower ones were converged saddles that lead to the products, and those were at most 0.5 eV lower.", "As a test of the program alone, VASP made r²SCAN+rVV10 single points on the same structures for 1099 steps of smaller fragments without spin. Its barriers differed from our DFT code's by a mean 0.004 eV (0.6% of their mean size), and by at most 0.03."], "outcome": "In DFT a rough band between a minimum of the reactants and one of the products showed no saddle above both, so the top is the highest minimum on it.", "top_above_the_reactants_eV": {"rev-vdW-DF2": 0.61, "r²SCAN+rVV10": 0.69, "optB88-vdW": 0.6, "RPBE": 0.17, "range": "0.52 eV, 100% of their mean size (0.09 eV without RPBE)"}, "reaction_energy_eV": {"rev-vdW-DF2": -0.45, "r²SCAN+rVV10": -0.45, "optB88-vdW": -0.45, "RPBE": -0.98, "range": "0.53 eV, 91% of their mean size (0.00 eV without RPBE)", "signs": "agree"}, "rates": {"about": "By transition-state theory, at kT/h over the highest in free energy of the top and the two sides, with no tunnelling, diffusion or count of equivalent paths. Where two fragments meet, a constant is per site, and is to be multiplied by both coverages. The adsorbate's atoms vibrate harmonically on a rigid slab, with imaginary modes and those under 50 cm⁻¹ raised to that, which understates the entropy of what is loosely bound.", "°C": [200, 300, 400], "forward": {"rev-vdW-DF2_zero_point_change_to_the_top_eV": -0.01, "rev-vdW-DF2_prefactor_over_the_top_at_300_°C_per_s": "4.2e+13", "log10_rate_constant_per_s": {"rev-vdW-DF2": [7.2, 8.4, 9.2], "r²SCAN+rVV10": [6.3, 7.7, 8.6], "optB88-vdW": [7.3, 8.5, 9.3], "RPBE": [11.8, 12.2, 12.5], "range": [5.5, 4.5, 3.9], "range_without_RPBE": [1.0, 0.8, 0.7]}}, "backward": {"rev-vdW-DF2_zero_point_change_to_the_top_eV": 0.06, "rev-vdW-DF2_prefactor_over_the_top_at_300_°C_per_s": "6.7e+11", "log10_rate_constant_per_s": {"rev-vdW-DF2": [-0.1, 2.0, 3.5], "r²SCAN+rVV10": [-1.0, 1.3, 2.9], "optB88-vdW": [0.0, 2.1, 3.6], "RPBE": [-1.2, 1.1, 2.7], "range": [1.2, 1.0, 0.9], "range_without_RPBE": [1.0, 0.8, 0.7]}}}, "in_rev-vdW-DF2": {"apart": {"Hf(HN(CH3)2)(N(CH3)2)3(NH)*": "Hf to 4 Hf and 1 N; N to 1 Hf (×4)", "Hf(N(CH3)2)3(NH)*": "Hf to 4 Hf and 1 N; N to 1 Hf (×3)", "HN(CH3)2*": "N to 1 Hf"}, "along_the_path": {"before": {"eV_against_the_top_on_the_structures_mesh": 0.0, "parting_Hf1–N6_Å": 2.81, "bonded": "Hf to 4 Hf and 1 N; N to 1 Hf (×3)"}, "top": {"eV_against_the_top_on_the_structures_mesh": 0.0, "parting_Hf1–N6_Å": 2.81, "bonded": "Hf to 4 Hf and 1 N; N to 1 Hf (×3)"}, "after": {"eV_against_the_top_on_the_structures_mesh": -0.29, "parting_Hf1–N6_Å": 4.7, "bonded": "Hf to 4 Hf and 1 N; N to 1 Hf (×3)"}}, "at_the_top": {"bonds_to_the_slab_Å": {"Hf1–N(s)": [2.4], "Hf1–Hf(s)": [3.24, 3.39, 3.41, 3.59], "N25–Hf(s)": [2.31], "N34–Hf(s)": [2.31], "N39–Hf(s)": [2.08]}, "own_bonds_Å": {"Hf1–N6": 2.81, "C2–N6": 1.48, "N6–C8": 1.48, "Hf1–N16": 2.1, "C12–N16": 1.45, "N16–C17": 1.45, "Hf1–N25": 2.38, "C21–N25": 1.47, "N25–C26": 1.47, "Hf1–N34": 2.33, "C30–N34": 1.47, "N34–C35": 1.48, "Hf1–N39": 2.0}, "bader_charge_e": -0.97, "bader_charges_e": {"Hf1": 2.22, "C2": 0.3, "N6": -1.0, "C8": 0.31, "C12": 0.35, "N16": -1.15, "C17": 0.35, "C21": 0.3, "N25": -1.2, "C26": 0.29, "C30": 0.3, "N34": -1.21, "C35": 0.29, "N39": -1.41}, "work_function_eV": {"clean": 2.87, "with_it": 2.71}, "d_band_centre_of_the_bonded_atoms_when_clean_eV": 1.44, "largest_move_of_a_slab_atom_Å": 0.23, "wavenumbers_cm-1": "44 57 66 73 76 96 99 103 112 113 126 148 168 180 189 200 213 215 227 230 240 246 248 251 256 270 281 288 299 308 312 334 357 371 410 423 433 470 483 502 508 548 583 681 834 894 898 944 948 996 1020 1020 1043 1044 1063 1063 1068 1083 1089 1096 1110 1112 1117 1130 1168 1193 1197 1221 1228 1355 1359 1373 1381 1384 1387 1389 1403 1408 1411 1416 1421 1423 1424 1430 1435 1438 1439 1444 1450 1452 1455 1459 1465 1471 2736 2756 2764 2769 2810 2824 2834 2845 2886 2888 2892 2899 2905 2916 2949 2984 3006 3008 3016 3020 3033 3034 3051 3052 3230 3414", "structure_Å": "Hf1 0.00 0.00 2.52; C2 2.82 -0.53 4.80; H3 2.57 -1.24 5.61; H4 3.91 -0.36 4.83; H5 2.28 0.40 4.99; N6 2.39 -1.11 3.51; H7 2.90 -0.61 2.76; C8 2.84 -2.52 3.44; H9 3.92 -2.62 3.65; H10 2.65 -2.91 2.43; H11 2.27 -3.12 4.17; C12 -1.10 1.16 5.25; H13 -2.11 0.81 5.58; H14 -0.58 1.51 6.16; H15 -1.24 2.03 4.59; N16 -0.36 0.10 4.59; C17 -0.19 -0.99 5.52; H18 0.37 -1.82 5.08; H19 0.34 -0.68 6.45; H20 -1.17 -1.40 5.86; C21 2.71 2.07 2.80; H22 3.33 1.22 2.47; H23 2.75 2.14 3.91; H24 3.19 3.00 2.42; N25 1.33 1.96 2.31; C26 0.63 3.14 2.84; H27 0.68 3.17 3.94; H28 -0.42 3.13 2.53; H29 1.12 4.08 2.48; C30 -0.46 -3.29 2.82; H31 -0.47 -3.34 3.92; H32 0.57 -3.39 2.46; H33 -1.04 -4.19 2.47; N34 -1.08 -2.06 2.31; C35 -2.44 -2.00 2.86; H36 -2.96 -1.10 2.52; H37 -2.43 -1.99 3.97; H38 -3.02 -2.91 2.56; N39 -1.68 1.03 2.17; H40 -2.35 1.34 2.87; Hf(s) -1.04 -2.02 0.00; Hf(s) 1.31 1.89 0.00; Hf(s) 2.10 -1.25 -0.11; Hf(s) -1.83 1.12 0.09; N(s) 0.12 -0.06 0.13"}}, "notes": ["Whatever has over nine atoms other than H is in a wider cell than the rest. Each energy is taken against its own cell's clean slab."], "run_times": ["a search for a fragment's poses with the learned potential PET-MAD (160 atoms): 1,724 s on 16 vCPUs (AMD EPYC).", "a search for a step's saddles with the learned potential PET-MAD (160 atoms): 4,691 s on 16 vCPUs (AMD EPYC).", "rev-vdW-DF2 search for a saddle and its ends in our DFT code, with the learned potential PET-MAD choosing the steps (160 atoms): 13,152 s on 16 vCPUs (Intel Xeon).", "rev-vdW-DF2 relaxation of a slab in our DFT code (120 atoms): 125 s on 16 vCPUs (AMD EPYC).", "a run of our DFT code that needed more memory, 2 runs (120 to 160 atoms): 291 to 345 s each on 16 vCPUs (AMD EPYC).", "rev-vdW-DF2 single point on a slab in our DFT code, with a search for lower electronic states, 2 runs (120 to 160 atoms): 1,102 to 1,370 s each on 32 vCPUs (Intel Xeon).", "r²SCAN+rVV10 single point on a slab in our DFT code, with a search for lower electronic states, 2 runs (120 to 160 atoms): 624 to 994 s each on 16 vCPUs (AMD EPYC, Intel Xeon).", "optB88-vdW single point on a slab in our DFT code, with a search for lower electronic states, 2 runs (120 to 160 atoms): 232 to 323 s each on 16 vCPUs (Intel Xeon).", "RPBE single point on a slab in our DFT code, with a search for lower electronic states, 2 runs (120 to 160 atoms): 226 to 481 s each on 16 vCPUs (Intel Xeon).", "rev-vdW-DF2 single point on a slab in our DFT code, with a search for lower electronic states (120 atoms): 122 s on 16 vCPUs (AMD EPYC).", "searches for saddles and their ends with a learned potential, and not DFT (160 atoms): 37 s on one shared H100.", "rev-vdW-DF2 force constants of an adsorbate by finite differences in our DFT code, 7 runs (160 atoms): 2,055 to 6,054 s each on 16 vCPUs (AMD EPYC, Intel Xeon)."]}